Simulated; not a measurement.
{"formula": "In4(P2S6)3", "space_group": "P2_1/c", "property": "relaxed structure and ground state", "method": {"name": "r²SCAN0", "program": "dft", "in_general": "The crystal is relaxed with density functional theory in a plane-wave PAW code, using r²SCAN0, a hybrid of r²SCAN with a quarter of exact exchange, with spin. DFT starts from a learned potential's guess (PET-MAD or PET-OMat) where that lies near the starting structure, and from the starting structure too where the guess goes far. A few collinear magnetic orders are tried wherever a moment survives, and the relaxation keeps the starting symmetry unless such an order lowers it. All this is at 0 K, for perfectly ordered crystals, without zero-point energy, spin–orbit coupling, a Hubbard U or long-range dispersion forces. Here r²SCAN relaxes each crystal first and searches its magnetic orders. r²SCAN0 then relaxes it again on a coarser k-mesh, and its energy is corrected to the usual mesh by the change that r²SCAN shows between the two. In HSE06, where we tested it, that leaves an error of about 2 meV per atom in an insulator, and up to 20 in a metal. Where both functionals give a crystal no moments and a gap of over 0.15 eV, and r²SCAN shows that the coarser mesh displaces its structure, that is corrected in the same way.", "caveats": ["Here k is in the reciprocal axes of the conventional cell. r²SCAN0 is meant for wide gaps. In our tests, those that it put under 5 eV were 0.8 eV too wide on average."]}, "notes": ["Its formula, as written here, counts as 2 formula units."], "structure": {"cell": {"a": 7.095, "b": 10.553, "c": 18.298, "beta": 106.73}, "sites": [["In", "4e", 0.0005, 0.1491, 0.3239], ["In", "4e", 0.0023, 0.1793, 0.0106], ["P", "4e", 0.1617, 0.0083, 0.853], ["P", "4e", 0.1627, 0.5132, 0.6846], ["P", "4e", 0.1623, 0.0037, 0.5149], ["S", "4e", 0.2344, 0.5049, 0.5833], ["S", "4e", 0.2366, 0.5082, 0.9179], ["S", "4e", 0.2343, 0.173, 0.914], ["S", "4e", 0.2457, 0.0147, 0.7577], ["S", "4e", 0.2398, 0.6567, 0.0796], ["S", "4e", 0.2476, 0.6502, 0.4139], ["S", "4e", 0.2468, 0.6739, 0.7423], ["S", "4e", 0.2495, 0.1457, 0.2444], ["S", "4e", 0.2488, 0.1552, 0.5826]], "relaxed_in": "r²SCAN0", "starting_structure": "a measured one from the Crystallography Open Database", "before_relaxation": {"space_group": "P2_1/c", "cell": {"a": 6.842, "b": 10.528, "c": 18.266, "beta": 107.67}, "sites": [["In", "4e", 0.0017, 0.1505, 0.3237], ["In", "4e", 0.0024, 0.1801, 0.012], ["P", "4e", 0.1702, 0.008, 0.8538], ["P", "4e", 0.1697, 0.5129, 0.6851], ["P", "4e", 0.1706, 0.0023, 0.5161], ["S", "4e", 0.2454, 0.5045, 0.5837], ["S", "4e", 0.2462, 0.5104, 0.918], ["S", "4e", 0.2476, 0.1735, 0.9162], ["S", "4e", 0.2523, 0.0173, 0.7567], ["S", "4e", 0.2518, 0.6574, 0.0814], ["S", "4e", 0.259, 0.6532, 0.4138], ["S", "4e", 0.2588, 0.674, 0.7457], ["S", "4e", 0.261, 0.149, 0.2445], ["S", "4e", 0.2622, 0.155, 0.5847]]}}, "values": {"volume_Å3_per_atom": 23.43, "density_g_per_cm3": 3.09, "formation_energy_eV_per_atom": -0.527, "band_gap_eV": 3.53, "least_direct_gap_eV": 3.57, "magnetic_order": "none"}, "measured": ["Measured at an unlisted temperature: a = 6.842 Å, b = 10.528 Å, c = 18.266 Å and β = 107.67° (Diehl and Carpentier, Acta Crystallographica B 34, 1097, 1978; COD 2106499). The relaxed volume is 4.7% larger. In the measured cell, the relaxed fractional coordinates put every atom within 0.09 Å of its measured place."], "notes_on_the_results": {"notes": ["Relaxed In₄(P₂S₆)₃ (its formula unit is taken as In₂P₃S₉): space group P2_1/c, 56 atoms in the primitive cell, 23.43 Å³ per atom, 3.09 g/cm³", "Neighbours: In1 and In2 have 6 S at 2.55 to 2.79 Å [InS₆ octahedron, angles 80 to 106°]. P1, P2 and P3 have 3 S at 2.00 to 2.06 Å and 1 P at 2.21 Å. S1, S3 and S5 have 1 P at 2.05 to 2.06 Å and 2 In at 2.64 to 2.79 Å. S2, S4, S6, S7, S8 and S9 have 1 P at 2.00 to 2.01 Å and 1 In at 2.55 to 2.62 Å (P–S–In 99 to 108°). The shortest In–In distance is 3.80 Å.", "The strongest bonds, judged by their lengths, form layers, and the shortest contact between those is S–S at 3.97 Å.", "Formation energy: −0.527 eV per atom, from tetragonal In (space group I4/mmm), black P (space group Cmce; measured enthalpies usually start from red P or else from white P, which lies higher) and orthorhombic S₈ (space group Fddd).", "Magnetism: no moments.", "r²SCAN had relaxed the crystal to 23.64 Å³ per atom.", "Band gap (r²SCAN0): 3.53 eV, indirect, from the zone-boundary point k = (0.5, 0, 0) to Γ. The least direct gap is 3.57 eV, at Γ. On this structure r²SCAN's gap is 1.98 eV, and its least direct gap is 2.01 eV. Here k is in the reciprocal axes of the conventional cell. r²SCAN0 is meant for wide gaps. In our tests, those that it put under 5 eV were 0.8 eV too wide on average."]}, "run_times": {"this_calculation": ["The learned potential PET-MAD, first guess at the structure, which DFT may not use (56 atoms): 12 s on 4 vCPUs (Intel Xeon).", "r²SCAN single point, 3 runs (56 atoms): from 8 s (6 k-points) to 22 s (12 k-points, spin-polarised) on 16 vCPUs (AMD EPYC), summing to 46 s.", "r²SCAN relaxation, 2 runs (56 atoms): 40 s (36 k-points, 2 steps) and 58 s (12 k-points, 9 steps) on 16 vCPUs.", "r²SCAN0 relaxation (56 atoms, 6 k-points, 8 steps): 5.7 min on 32 vCPUs (AMD EPYC).", "r²SCAN single point with band energies, 2 runs (56 atoms, 12 k-points): 33 s (bands at 10 k-points) and 68 s (bands at 34 k-points) on 16 vCPUs (Intel Xeon).", "r²SCAN0 single point with band energies (56 atoms, 4 k-points, bands at 2 k-points): 53 s on 32 vCPUs (AMD EPYC).", "Together these used 4.6 vCPU-hours."]}}